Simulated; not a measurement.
{"formula": "CaSnSiO5", "space_group": "C2/c", "property": "surface energy and band edges", "of": {"face": "(1 1 -2)", "termination": "O, with O at 0.75 Å and O at 1.40 Å beneath it as cut"}, "method": {"name": "r²SCAN on a slab, with HSE06 for the band edges that are marked so", "program": "dft", "known_error": "In our tests on ten faces, ionisation energies were on average 0.4 eV off in HSE06 and 0.8 in r²SCAN, and up to 1.1 and 1.7 too low (MgO), and seven faces' affinities 0.3 and 0.4 eV off on average, and up to 0.9 and 1.2; the surface energy is untested."}, "notes": ["The band edges are the crystal's own, and leave out the face's states in the gap.", "The cut isn't flat, but goes round some atoms.", "The slab is bare and stoichiometric. A learned potential (PET-OMat) chose its cut and starting positions, from which r²SCAN relaxed it, with its middle held. A reconstruction may have been missed.", "The values leave out spin–orbit coupling.", "The remaining notes are on the crystal's structure and ground state.", "The gap in r²SCAN is typically 20 to 30% too narrow, by our tests."], "caution": "Some of these results are doubtful; see the notes after them.", "values": {"surface_energy_J_per_m2": 1.49, "ionisation_energy_eV": 8.59, "electron_affinity_eV": 4.34, "ionisation_energy_hse06_eV": 9.43, "electron_affinity_hse06_eV": 4.09, "gap_at_face_eV": 2.64, "filled_surface_states_above_valence_top_eV": 1.23, "empty_surface_states_below_conduction_bottom_eV": 0.38, "tensile_surface_stress_averaged_over_directions_N_per_m": 1.0, "outer_atoms_move_out_from_slab_middle_A": {"O": -0.63}}, "structure": {"cell": {"a": 6.696, "b": 8.902, "c": 7.172, "beta": 113.5}, "sites": [["Ca", "4e", 0, 0.3369, 0.25], ["Sn", "4a", 0, 0, 0], ["Si", "4e", 0, 0.6813, 0.25], ["O", "4e", 0, 0.0876, 0.25], ["O", "8f", 0.1093, 0.2131, 0.628], ["O", "8f", 0.1752, 0.4334, 0.9123]], "relaxed_in": "r²SCAN", "starting_structure": "a measured one from the Crystallography Open Database", "slab": {"atoms": 96, "thickness_A": 19.8, "surface_cell": {"a": 5.57, "b": 10.71, "gamma": 85.9}}}, "ground_state": {"method": "r²SCAN", "program": "dft", "energy_above_hull_meV_per_atom": 0, "magnetic_order": "none"}, "notes_on_the_results": {"notes": ["Relaxing moves O atoms by up to 1.3 Å, so the values are of a face that has rearranged, and may no longer end as it was cut.", "The cut breaks 10.1 Ca–O (2.45 to 2.74 Å) and 6.7 Sn–O (1.96 to 2.11 Å) bonds per nm², besides 6.7 Ca–O (3.20 Å) contacts, for the two new faces together."]}, "run_times": {"this_property": ["The learned potential PET-OMat, first guess at the structure, which DFT may not use (16 atoms): 9 s on 4 vCPUs (Intel Xeon).", "The learned potential PET-OMat, screening and relaxations of candidate slabs, 3 runs (at most 128 atoms): from 3.2 min (1 face) to 12 min (15 faces) on 16 vCPUs, summing to 18 min.", "r²SCAN relaxation in a fixed cell (64 atoms, 6 k-points, cell with vacuum, 6 steps): 57 s on 4 vCPUs (Intel Xeon 6975P-C).", "r²SCAN relaxation in a fixed cell, 5 runs (cell with vacuum): from 23 s (64 atoms, 6 k-points, 5 steps) to 58 s (96 atoms, 6 k-points, 7 steps) on 16 vCPUs (AMD EPYC), summing to 3.1 min.", "r²SCAN single point, 4 runs: from 8 s (16 atoms, 72 k-points) to 37 s (64 atoms, 9 k-points, cell with vacuum) on 4 vCPUs, summing to 71 s.", "r²SCAN single point, 8 runs (cell with vacuum): from 11 s (48 atoms, 6 k-points) to 41 s (96 atoms, 8 k-points) on 16 vCPUs (AMD EPYC), summing to 2.9 min.", "r²SCAN single point with band energies, 3 runs (cell with vacuum): from 52 s (64 atoms, 12 k-points, bands at 29 k-points) to 1.9 min (96 atoms, 8 k-points, bands at 22 k-points) on 16 vCPUs (AMD EPYC), summing to 4.0 min.", "r²SCAN single point with band energies, 2 runs (16 atoms, bands at 1 k-point): 7 s (30 k-points) and 7 s (45 k-points) on 4 vCPUs (AMD EPYC).", "HSE06 single point with band energies (16 atoms, 30 k-points, bands at 1 k-point): 18 s on 16 vCPUs (AMD EPYC).", "HSE06 single point, 3 runs (cell with vacuum): from 11 min (48 atoms, 6 k-points) to 2.3 h (64 atoms, 6 k-points) on 16 vCPUs (AMD EPYC), summing to 3.8 h.", "Together these used 69 vCPU-hours.", "These runs were for 3 cuts of its faces together."]}}